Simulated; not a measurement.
{"formula": "Ba2Y2O5", "space_group": "C2/m", "property": "point defect", "of": {"defect": "N on O's site", "site": ["O", "4i", 0.3442, 0, 0.6188]}, "method": {"name": "r²SCAN supercell at one k-point, searched from several starting structures in PBEsol, relaxed in VASP, given its energies by single points in our DFT code, corrected for its size, and set against HSE06's band edges", "program": "VASP 6.6.1 for the supercells' structures, with our DFT code for their energies, our DFT code for the band edges and the permittivity, our DFT code for the search for higher spins, and pydefect 0.10.1 for the correction", "known_error": "Twenty-four acceptors' levels were 0.26 eV from measured ones on average, and mostly too deep; formation energies were 0.5 eV off for Schottky and Frenkel pairs, nearly all in halides, and a like calculation of neutral oxygen vacancies was 0.8 eV off. All those tests but the oxygen vacancies' had VASP's energies for the supercells, and not our DFT code's. For those energies the cells weren't relaxed again in our DFT code, which would usually change the energies only slightly. A capture's relaxation and emission peak are more sensitive to that."}, "notes": ["The remaining notes are on the crystal's structure and ground state.", "The gap in r²SCAN is typically 20 to 30% too narrow, by our tests."], "caution": "Some of these results are doubtful; see the notes after them.", "values": {"host_band_gap_eV": 4.35, "stable_charges": null, "transition_levels": [{"charges": "+3/+2", "above_valence_band_eV": null, "below_conduction_band_eV": null}, {"charges": "+2/0", "above_valence_band_eV": null, "below_conduction_band_eV": null}, {"charges": "0/-1", "above_valence_band_eV": 1.81, "below_conduction_band_eV": 2.54}], "formation_energy_with_fermi_level_at_valence_band_top_eV": {"+3": null, "+2": -0.4, "+1": null, "0": 2.03, "-1": 3.84}, "formation_energy_with_fermi_level_in_mid_gap_eV": 1.66, "growth_for_these_energies": {"favours_the_defect": "most", "chemical_potentials_from_elements_at_0_K_eV": {"N": -1.03, "O": -4.6}, "in_equilibrium_with": ["the phases into which the crystal would decompose, in its place", "N₂ gas at 1000 K and 1 bar", "solid BaO from the Materials Project", "solid BaY₂O₄ from the Materials Project", "solid YN from the Materials Project"]}, "unpaired_electrons": {"+3": null, "+2": 1, "0": 1, "-1": 0}, "capture_of_a_carrier": {"charge_before": 0, "captures": "electron", "zero_phonon_line_eV": 2.54, "relaxation_energy_eV": null, "mean_phonon_energy_meV": null, "huang_rhys_factor": null, "classical_barrier_to_nonradiative_capture_eV": null, "emission_peak_if_radiative_eV": null, "emission_width_at_300_K_eV": null}}, "structure": {"cell": {"a": 12.346, "b": 4.299, "c": 7.082, "beta": 123.71}, "sites": [["Ba", "4i", 0.3702, 0, 0.0214], ["Y", "4i", 0.1125, 0, 0.4132], ["O", "2a", 0, 0, 0], ["O", "4i", 0.1133, 0, 0.7265], ["O", "4i", 0.3442, 0, 0.6188]], "relaxed_in": "r²SCAN", "starting_structure": "a calculated one from the Alexandria database"}, "ground_state": {"method": "r²SCAN", "program": "our DFT code", "energy_above_hull_meV_per_atom": 56, "magnetic_order": "none"}, "notes_on_the_results": {"notes": ["Charges from +3 to −1 were calculated, in a supercell of 72 atoms whose images lie 11.1 Å apart. There, at one mean-value k-point, away from Γ, VASP relaxed 22 defect structures with PBEsol, and then, with r²SCAN, the best at each charge that the defect held. A relaxation stops, often at its first step in the second functional, once it is predicted to gain under 4 meV more in the first or 8 meV in the second, and that gain is counted. One that runs out of steps may have up to 50 meV left. The size correction (after Kumagai and Oba) uses a static permittivity of 13.9 to 19.9 by axis. Of three sites it is on the one that is lowest at a charge of −1, by 0.30 and 0.31 eV in PBEsol. Its other charges were started only there, and on another site its levels may differ.", "Aligned by the mean electrostatic potential, HSE06's valence-band top lies 0.74 eV below r²SCAN's, and its conduction-band bottom 0.34 eV above r²SCAN's, whose gap is 3.28 eV with the supercell's settings. Unless it is said below, a deep level stays put while those edges move, so its depth changes by that edge's shift.", "The formation energies and levels are from single points in our DFT code with r²SCAN, at the same k-point, on the structures that VASP relaxed: the perfect cell's and the defect's at charges of +3, +2, +1, 0 and −1. The elements' energies are our DFT code's too, as the chemical potentials are. The structures, the spins, the orbitals that decide which states count and the relaxation that follows a capture are VASP's. So are r²SCAN's own gap and band edges above, and the energy by which the perfect crystal traps a carrier, which therefore compares only roughly with the energies here.", "At a charge of −1, it has 3 Y at 2.23 to 2.29 Å and 2 Ba at 2.68 to 2.98 Å, where O had 3 Y at 2.26 to 2.38 Å and 2 Ba at 2.69 to 2.99 Å. At a charge of 0, with one unpaired electron and 76% of the atoms' spin on one N, it has 3 Y at 2.33 to 2.46 Å and 2 Ba at 2.69 to 2.96 Å, where O had 3 Y at 2.26 to 2.38 Å and 2 Ba at 2.69 to 2.99 Å. At a charge of +2, with one unpaired electron and 64% of the atoms' spin on one N, it has 1 O at 1.40 Å and 2 Y at 2.39 to 2.49 Å, where O had 3 Y at 2.26 to 2.38 Å and 2 Ba at 2.69 to 2.99 Å (of which 2 Ba are now 2.94 to 3.31 Å away and 1 Y is now 2.62 Å away), and lies 0.4 Å off the site, and one O atom has moved 1.1 Å towards the defect's site. At a charge of +3, with two unpaired electrons and 85% of the atoms' spin on one N and one O, it has 1 O at 1.30 Å, where O had 3 Y at 2.26 to 2.38 Å and 2 Ba at 2.69 to 2.99 Å (of which 2 Ba are now 3.07 to 3.23 Å away and 3 Y are now 2.55 to 2.73 Å away), and lies 0.4 Å off the site, and one O atom has moved 1.4 Å towards the defect's site.", "These energies put the crystal 56 meV per atom above its competing phases of other formulas, so it is taken as level with them, which narrows the chemical potentials' range or fixes them.", "Where a closed shell's last filled and first empty orbitals lay close in energy and were at least partly localised, our DFT code relaxed it in r²SCAN both without spin and as a triplet. For the charge of +3, where they lay 0.16 eV apart, the triplet was then relaxed in VASP too, and there it lies 0.49 eV lower than the closed shell, and so takes its place. No state with opposed spins and no net moment was sought.", "At a charge of 0 the defect can capture an electron from the conduction-band bottom, which frees 2.54 eV. The energy that the atoms then give to phonons is too sensitive to the small forces that were left on the initial structure, so it isn't given, and nor is what follows from it. Any error in HSE06's gap passes into these energies.", "N₂ and O₂ are taken as no richer than at 1000 K and 1 bar, and all else is at 0 K. With the Fermi level near enough to the valence-band top, or less than 0.51 eV below the conduction-band bottom, its energy is below zero, so it would form until it had pushed the Fermi level back. No growth is in equilibrium with so unstable a crystal. Its own atoms' chemical potentials are on average 0.06 eV higher than those that are used, and one element's may be many times that, which would shift the formation energies, but not the levels.", "By this method, the last hole at a charge of +3 is bound hardly more deeply, if at all, than one that traps itself in the perfect crystal, which gains 0.54 eV with its self-interaction avoided. So it may belong or pass to the host, and that charge may not be stable. Each charge's spin was chosen at a k-point that splits degenerate levels, and in PBEsol unless another came close there or a triplet was run as above, so a higher one may be the true one. Only the nearest neighbours are listed, so longer bonds may be left out. HSE06 often makes so wide a gap too narrow, by a few tenths of an eV or, in the widest, by over 2 eV, so levels may lie further from one edge or both than is given, and one just inside the true gap may be missed. The edges' error also passes into the formation energies of charged states, and of those with a shallow or localised carrier.", "With two or more holes, this defect may have a lower structure than the search found, since the atoms around it can then bond or move in more ways than were tried. So the values that this is likeliest to change aren't given, and the others are for the structures that were found.", "The remaining notes are on the crystal's structure and ground state.", "Another structure of this formula, one built by analogy in space group Pbam, lies 5 meV per atom below the crystal."]}, "run_times": {"this_property": ["Our DFT code, r²SCAN single point, 7 runs: from 7 s (9 atoms, 72 k-points) to 4.7 min (72 atoms, 1 k-point, spin-polarised, charged cell) on 4 vCPUs (Intel Xeon), summing to 14 min.", "Our DFT code, HSE06 single point with band energies (9 atoms, 36 k-points, bands at 3 k-points): 29 s on 16 vCPUs (AMD EPYC).", "Our DFT code, r²SCAN single point with band energies (9 atoms, 135 k-points, bands at 4 k-points): 6 s on 4 vCPUs (AMD EPYC 9R45).", "Our DFT code, r²SCAN DFPT Γ-point phonons, permittivity and Born charges with their ground state (9 atoms, 72 k-points, further k-points of its own for the field's response): 19 s on 16 vCPUs (AMD EPYC).", "pydefect, finite-size charge corrections, 28 runs: 2 to 4 s each on 4 vCPUs, summing to 64 s.", "Our DFT code, r²SCAN relaxation of a supercell's atoms, to compare its spins, 2 runs (72 atoms, 1 k-point): 1.9 min (3 steps) and 16 min (spin-polarised, 8 steps) on 4 vCPUs (Intel Xeon).", "Its runs, timed or not, include those on the perfect crystal, and any on an element, but not those behind its hull of competing phases."]}}